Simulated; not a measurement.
{"fragment": "Ru(tmm)(CO)3", "formula": "RuC7H6O3", "covered_by": "NH*, 6 in the cell, or 3.8 a nm²", "abbreviations": {"tmm": "trimethylenemethane, C4H6"}, "face": "Ru(0001)", "about": "Part of a network of reactions for the thermal atomic layer deposition of Ru on itself. The slab was cut from the crystal at rev-vdW-DF2's lattice (a = 2.711, c = 4.276 Å), and is 6.4 Å thick, with its lowest 50% of atoms held. In rev-vdW-DF2's tests of this slab with Cl, CO and an adatom, a finer k-mesh than the energies' moved an energy of adsorption by up to 0.01 eV (0.5%), a wider cell (where the site was the same) by 0.01 eV (0.6%), and more held layers by 0.07 eV (3.3%), where the percentages are of those energies' mean size.", "method": "Plane-wave PAW DFT in our DFT code. rev-vdW-DF2 made the structures and vibrations, from starts that learned potentials proposed, and r²SCAN+rVV10, optB88-vdW and RPBE are single points on those structures. optB88-vdW is close kin to rev-vdW-DF2, so their agreement shows little. RPBE has no dispersion, so it binds large fragments too weakly, to the slab and to each other. A star marks what is adsorbed. Energies are electronic, with no zero-point energy unless they say so. PET-MAD ran with D3 dispersion. The slab is Ru100, with its lowest 50 atoms held, in a cell of 1.59 nm² by 25 Å, with a dipole correction. Its k-mesh is 2×2 shifted for structures and 3×3 shifted for energies, which are extrapolated from a Gaussian smearing of 0.2 eV. Each energy had a search for lower electronic states. rev-vdW-DF2's also tested for a magnet, and the other methods have spin only where it found one. In a bond or a structure the slab's atoms are marked (s) and the layer's (l), and z is from the slab's highest atom under the layer alone. Atoms count as bonded within 1.22 times the sum of their covalent radii plus 0.1 Å, and hollows of different stacking aren't told apart. Wavenumbers are with the slab held still, so by the reduced mass the stretch of a bond to one of its atoms is too low, by up to about half where that atom is much the lighter. The layer is held still too, so the stretch of a heavy atom's bond to one of its light atoms can be several times too low. The layer's copies are spectators, and whatever the equation names is added to them. Every structure has that same count, which stay whole on the slab but are arranged anew, and its energy is taken against the layer alone, as its own search arranged it, which needn't be the lowest way. What is added can squeeze the spectators into the rest of a small cell, which can cost more than on a wide face at this coverage. Only a metal atom that is added, bare or in a complex, may bond to spectators, and not if one of its ligands is their like. Any other bond to one counts as another species, and so as another step. Whether such a layer would form, or last at a process's temperature, isn't tested here.", "the_layer_alone_in_rev-vdW-DF2": {"copies_by_their_bonds": {"N to 3 Ru": 6}}, "known_errors": ["Against 9 binding energies of H, O and small molecules on Ru, Rh and Ir, derived from measurements, the mean absolute error was 0.33 eV (29% of the mean size) in rev-vdW-DF2, 0.49 (43%) in r²SCAN+rVV10, 0.33 (29%) in optB88-vdW and 0.29 (25%) in RPBE. In rev-vdW-DF2, all of them were too strong. RPBE's error is mostly that of NH₃ and two alkanes, which it binds too weakly or not at all. In rev-vdW-DF2, 7 differences between them of over 0.2 eV (0.61 on average) were 25% off, and 100% had the right sign. So rev-vdW-DF2 missed our pass mark (0.2 eV and 25%, with differences under 50% off and 85% right in sign). Trends between faces are barely tested. No measured case had a halogen, a precursor or a large ligand, or was on Mo or a compound.", "In all 26 whole reactions that were checked against tabulated enthalpies (of metal halides, carbonyls and RuO₄), all four methods put the way from the gaseous precursor to the film too far uphill, by a mean 1.6 to 1.9 eV a molecule (47% to 57% of the mean size). Their spread doesn't show this error, and how it's shared among the steps is unknown.", "That check is of clean faces. Among spectators only two values were checked, water's binding among O on Ru and CO's barrier to burning among O on Rh (with 0.44 of a layer, against the measured 0.5), and the mean absolute error was 0.18 eV (20% of the mean size) in rev-vdW-DF2, 0.33 (37%) in r²SCAN+rVV10, 0.18 (21%) in optB88-vdW and 0.27 (30%) in RPBE. These are too few for a pass.", "A lower arrangement may exist. A fragment that is no step's reactant has seldom had such a start.", "Of 161 random states and tops on covered faces, a search twice as long from another seed found one lower by over 0.1 eV for 29 (18%), by 1.12 eV at most, and only a higher one for 25. It found one for 1 of the 2 that had none.", "In 14 random cases with no spin in the narrower cells, VASP's r²SCAN+rVV10 gave the saddles' heights over their two ends within 0.008 eV of this program's on average (1.0% of their mean size), and 0.04 eV at worst."], "search": "The learned potential PET-MAD relaxed 56 starts, and then 32 changes to the lowest. The starts brought the free molecule down onto the layer or into a hole in it, or took its poses from the clean face, so a lower form may lie behind a barrier. Another learned potential relaxed the lowest again. DFT relaxed 4 of the proposed structures.", "reaction": "Ru(tmm)(CO)3(g) → Ru(tmm)(CO)3*", "its_energy_eV": {"covered": {"rev-vdW-DF2": -2.88, "r²SCAN+rVV10": -3.4, "optB88-vdW": -2.68, "RPBE": -0.35, "range": "3.05 eV, 131% of their mean size (0.72 eV without RPBE)", "signs": "agree"}, "clean": {"rev-vdW-DF2": -3.4, "r²SCAN+rVV10": -4.0, "optB88-vdW": -3.22, "RPBE": -1.07}}, "rise_from_the_clean_face_eV": {"rev-vdW-DF2": 0.52, "r²SCAN+rVV10": 0.6, "optB88-vdW": 0.54, "RPBE": 0.72, "range": "0.20 eV, 34% of their mean size (0.08 eV without RPBE)", "signs": "agree"}, "entrance": "PET-MAD pressed the molecule through the layer onto the slab and lifted it off in several ways, and DFT relaxed only the highest point of the lowest one or two, with the height of its centre held and springs that keep its bonds from stretching far, which can raise it. A point whose layer then moved by over 0.8 Å is passed over, so the easiest way in may be lower. It lay 3.5 Å from the slab, and at -0.38 eV against the free molecule in rev-vdW-DF2. So no clear barrier over the gas was seen, but the potential may hide one further in.", "in_rev-vdW-DF2": {"bonded": "Ru to 3 Ru; C to 1 Ru; C to 3 Ru (×2); O to 1 Ru (×2)", "bonded_on_the_clean_face": "Ru to 3 Ru; C to 3 Ru; H to 1 Ru; C to 1 Ru (×2)", "bonds_to_the_slab_Å": {"Ru1–Ru(s)": [2.71, 2.72, 2.93], "C9–Ru(s)": [2.17], "C14–Ru(s)": [2.08, 2.28, 2.35], "O15–Ru(s)": [2.2], "C16–Ru(s)": [2.09, 2.27, 2.32], "O17–Ru(s)": [2.2]}, "own_bonds_Å": {"Ru1–C2": 2.24, "Ru1–C5": 2.27, "C2–C5": 1.44, "Ru1–C6": 2.23, "C5–C6": 1.44, "C5–C9": 1.48, "Ru1–C12": 1.89, "C12–O13": 1.16, "Ru1–C14": 2.05, "C14–O15": 1.25, "Ru1–C16": 2.05, "C16–O17": 1.25}, "bader_charge_e": -1.21, "bader_charges_e": {"Ru1": 0.67, "C2": -0.14, "C5": -0.05, "C6": -0.14, "C9": -0.18, "C12": 0.97, "O13": -1.12, "C14": 0.41, "O15": -1.08, "C16": 0.41, "O17": -1.08}, "work_function_eV": {"the_layer_alone": 4.18, "with_it": 4.19}, "wavenumbers_cm-1": "46 59 68 70 92 128 130 153 155 168 256 286 320 345 359 374 378 388 393 398 406 420 465 484 522 548 597 650 749 772 819 890 920 941 980 1046 1053 1287 1317 1355 1420 1425 1428 1445 1981 2838 2882 3010 3022 3099 3103", "to_the_nearest_spectators_Å": ["H8–H(l) 2.53", "C16–N(l) 3.17", "O15–N(l) 3.53"], "structure_Å": "Ru1 0.00 0.00 2.17; C2 1.23 1.50 3.29; H3 1.30 1.15 4.32; H4 2.18 1.80 2.84; C5 0.03 2.16 2.87; C6 -1.17 1.50 3.33; H7 -1.21 1.17 4.37; H8 -2.13 1.80 2.89; C9 0.02 3.35 1.99; H10 0.92 3.97 2.18; H11 -0.88 3.97 2.18; C12 0.00 -1.09 3.71; O13 -0.01 -1.82 4.60; C14 -1.62 -1.07 1.50; O15 -2.55 -1.72 2.01; C16 1.58 -1.12 1.49; O17 2.50 -1.78 2.02; Ru(s) -1.44 0.21 -0.13; Ru(s) -0.01 -2.10 0.12; Ru(s) 1.44 0.19 -0.13; Ru(s) 0.00 2.48 0.01; Ru(s) -2.75 -2.18 -0.14; Ru(s) 2.74 -2.18 -0.14; H(l) -3.97 3.39 2.20; N(l) 0.00 -3.85 1.16; N(l) -5.33 -3.71 1.13"}, "doubts": ["Some of these results are doubtful; see the notes after them."], "notes_on_the_results": {"doubts": ["In rev-vdW-DF2 2 of 4 starts of Ru(tmm)(CO)3* didn't stay as they were. The lowest of those became Ru(tmm)(CO)2* + CO*, 0.25 eV below the given state, which may be short-lived.", "In rev-vdW-DF2 1 of 5 starts of Ru(tmm)(CO)3* on the clean face didn't stay as they were. The lowest of those became Ru(tmm)(CO)2* + CO*, 0.20 eV below the given state, which may be short-lived."]}, "run_times": ["a search for a fragment's layers with the learned potential PET-MAD (162 atoms): 2,599 s on 16 vCPUs (AMD EPYC).", "anneals by molecular dynamics, and relaxations with a learned potential, and not DFT (112 atoms): 93 s on one shared H100.", "relaxations with a learned potential, and not DFT, 2 runs (112 to 129 atoms): 1 to 3 s each on one shared H100.", "rev-vdW-DF2 relaxation of a slab in our DFT code, 8 runs (112 to 129 atoms): 84 to 1,792 s each on 16 vCPUs (AMD EPYC, Intel Xeon).", "rev-vdW-DF2 single point on a slab in our DFT code, with a search for lower electronic states, 7 runs (112 to 129 atoms): 53 to 1,258 s each on 16 vCPUs (AMD EPYC).", "a search for a fragment's poses with the learned potential PET-MAD (117 atoms): 906 s on 16 vCPUs (AMD EPYC).", "a search for a fragment's poses among spectators with the learned potential PET-MAD (129 atoms): 1,040 s on 16 vCPUs (AMD EPYC).", "r²SCAN+rVV10 single point on a slab in our DFT code, with a search for lower electronic states, 4 runs (112 to 129 atoms): 317 to 823 s each on 16 vCPUs (AMD EPYC, Intel Xeon).", "optB88-vdW single point on a slab in our DFT code, with a search for lower electronic states, 4 runs (112 to 129 atoms): 133 to 202 s each on 16 vCPUs (AMD EPYC).", "RPBE single point on a slab in our DFT code, with a search for lower electronic states, 4 runs (112 to 129 atoms): 80 to 126 s each on 16 vCPUs (AMD EPYC).", "rev-vdW-DF2 force constants of an adsorbate by finite differences in our DFT code, 3 runs (129 atoms): 1,086 to 4,343 s each on 16 vCPUs (AMD EPYC, Intel Xeon).", "rev-vdW-DF2 relaxation with a molecule's height held in our DFT code, with the learned potential PET-MAD choosing the steps, 2 runs (129 atoms): 354 to 584 s each on 16 vCPUs (AMD EPYC)."]}